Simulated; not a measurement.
{"material": "amorphous SiO₂/largely crystalline HfO₂ with an oxide layer of 50% V and 50% Y, at 3.6×10¹⁴ cations/cm²", "family": "thinner and thicker dipole layers between amorphous silica and largely crystalline hafnia", "design": {"dopant": "V", "codopant": "Y", "share": 50, "cations": 4}, "added_cations_1e14_per_cm2": {"V": 1.81, "Y": 1.81}, "method": "Learned potentials made this structure. NEP89 quenched the two films, and PET-MAD relaxed them, and then, with every mass set to 25 u, melted the middle of the stack at 5000 K, held it at 3200 K for 4.5 ps, cooled it to 1400 K in 9 ps and then to 100 K, and relaxed it. r²SCAN at 500 eV (PAW, Γ point, dipole correction) then relaxed it for up to 12 steps, towards 0.12 eV/Å. Atoms tagged 0 stayed where the potentials put them, and those tagged 2 moved as one body. The undoped stacks' and crystalline oxides' values were calculated beforehand in the DFT code, with the same PAW files. A threshold shift is the vacuum step of a blank, which is the same stack with a layer of HfO₂, less this stack's. The blank's layer has as many cations as this one. What HSE06 adds to the blank is taken from a blank with eight. No cell was tested for whether bonds still join the silica to the hafnia.", "check_against_measurements": "At this dose the method failed its check. With La, Al and Y, mean shifts from the blank were 0.165 V off, where predicting no shift gives 0.166, though the three came out in the measured order. From the stack with no layer, which wasn't the check's zero, they were 0.05 V off. The measured values were interpolated or scaled from other doses, and the other elements and quantities are unchecked at this one. No measured shift was compared for V. Measured with Y alone, in other stacks: −0.14 V for 0.1 nm of its oxide, and −0.22 V for 0.7 nm (Zheng et al., IEEE Transactions on Electron Devices, 2022).", "limits": "There is no silicon channel, gate metal or fixed charge, and the layer was put at the interface by hand. The potentials have no explicit long-range electrostatics. PET-MAD's energies favour large dipoles more than r²SCAN's do, so it probably exaggerates differences between layers. The slab's free faces can set its gap. The melt's height is fixed by an assumed volume for each oxide, which the added thickness mostly repeats.", "note": "This is one small glass. Its step scatters from glass to glass by 0.6 to 1.2 V, depending on the layer, so only the mean of many is a prediction. A state's shares are as the DFT code divides it among the atoms, and another division would give other shares.", "zero_of_the_shifts": "The blank only adds HfO₂ to HfO₂, which should shift nothing, yet its vacuum step lies 0.21 ± 0.05 V from that of the stack with no layer, for an unknown cause. So the zero of these shifts is unsure by about that much, and those from the blank were mostly more negative than the measured ones. This layer's mean shift is negative from the blank and positive from the stack with no layer, so the calculation doesn't show which way it moves a threshold.", "threshold_shift_of_all_cells_V": {"mean": -0.202, "standard_error": 0.075, "cells": 128, "mean_from_the_stack_with_no_layer": 0.011}, "r2SCAN": {"vacuum_step_hafnia_less_silica_eV": -2.909, "slab_gap_eV": 2.066, "highest_filled_state_shares": {"Si": 0.03, "O": 0.96, "Hf": 0.0, "V": 0.0, "Y": 0.01}, "lowest_empty_state_shares": {"Si": 0.01, "O": 0.25, "Hf": 0.02, "V": 0.71, "Y": 0.01}, "threshold_shift_V": 1.469, "largest_force_left_eV_per_angstrom": 0.106, "dopants": {"V": {"effective_coordination_number": 4.24, "oxygen_bond_angstrom": 1.749, "share_of_its_oxygens_on_Si": 0.33, "share_of_its_oxygens_on_Hf": 0.56}, "Y": {"effective_coordination_number": 3.79, "oxygen_bond_angstrom": 2.19, "share_of_its_oxygens_on_Si": 0.56, "share_of_its_oxygens_on_Hf": 0.33}}, "Si_O_Si_bridges": 44, "oxygens_on_one_Si": 8, "O_O_bonds": 0}, "structure_from_the_learned_potentials": {"cell_angstrom": [10.5, 10.5, 28.0], "elements": "Si Si Si O O Si O Si O O O O O Si O Si O Si O O O Si O O Si O O O O O Si Si Si O Si Si O Si O O O O Si O Si O O O O O Si Si O O O Si Si O O O Si O O Si O O O O O O O O O O Hf O Hf Hf Hf O O Hf O O O O O O Hf Hf O Hf Hf O O Hf Hf O O Hf Hf Hf O O O Hf O Hf O Hf Hf O O O O O Hf O O Hf O O O O O O O O O O Hf O O O O O Hf O O Hf O O O Hf O O V O O Y O V Y O O O", "tags": "011111111000010101011101111100100011001111100111110000000001000010010111211122221121122112212122121221212111221211121122111121211211222121222221111111111111", "positions_angstrom": [[6.223, 4.49, 6.438], [6.028, 4.181, 9.549], [8.451, 2.567, 10.42], [2.705, 2.313, 11.423], [8.598, 9.28, 12.511], [1.277, 5.95, 10.393], [1.037, 4.958, 9.143], [8.936, 9.63, 14.035], [0.106, 7.159, 10.462], [4.187, 0.811, 5.788], [7.568, 8.087, 5.889], [6.368, 3.982, 7.966], [7.666, 4.291, 5.69], [4.743, 8.072, 12.21], [9.73, 7.758, 7.37], [1.872, 2.062, 12.771], [4.166, 2.169, 7.982], [9.411, 1.911, 13.25], [9.373, 4.705, 7.625], [8.629, 1.801, 11.821], [1.981, 0.508, 13.248], [2.188, 9.482, 12.707], [4.89, 8.663, 6.243], [1.707, 8.121, 13.564], [7.316, 8.894, 11.652], [5.874, 5.746, 9.739], [7.502, 7.585, 10.71], [6.954, 10.138, 10.674], [3.679, 10.112, 8.081], [10.27, 10.38, 7.098], [7.439, 0.089, 9.2], [9.988, 9.17, 8.112], [6.169, 7.696, 6.698], [6.127, 0.39, 8.263], [6.177, 7.292, 9.804], [4.341, 2.335, 11.22], [9.416, 6.224, 5.341], [9.2, 7.764, 5.836], [9.774, 3.374, 10.003], [1.555, 5.254, 11.791], [3.764, 9.317, 12.537], [0.347, 2.572, 12.864], [1.275, 8.278, 10.115], [8.571, 9.499, 8.789], [10.389, 3.931, 8.637], [4.958, 8.016, 10.585], [8.216, 1.498, 9.248], [7.236, 3.615, 10.465], [2.429, 7.115, 10.009], [9.822, 0.461, 13.88], [9.216, 4.729, 5.994], [3.746, 9.859, 6.461], [6.428, 7.874, 8.322], [5.076, 3.48, 5.833], [2.205, 9.547, 5.921], [0.645, 10.102, 5.765], [0.906, 2.618, 6.095], [0.977, 9.071, 8.732], [0.717, 1.18, 5.293], [4.689, 3.551, 10.195], [3.995, 2.358, 6.362], [5.842, 6.102, 6.4], [2.51, 2.918, 5.97], [4.596, 0.791, 8.744], [4.548, 0.968, 10.328], [0.59, 2.769, 7.715], [10.373, 3.712, 5.419], [1.443, 9.396, 11.271], [10.183, 8.895, 5.07], [6.183, 8.602, 12.772], [5.204, 2.417, 12.574], [4.249, 6.718, 12.884], [9.801, 4.628, 21.108], [3.978, 4.584, 15.322], [7.757, 4.789, 17.46], [2.896, 5.916, 17.353], [1.052, 0.493, 21.401], [6.301, 8.402, 22.498], [2.797, 3.155, 22.5], [6.301, 9.876, 21.109], [8.36, 2.976, 18.105], [9.834, 1.819, 18.796], [6.3, 1.903, 20.915], [1.044, 0.694, 19.299], [4.254, 1.813, 15.39], [4.549, 1.859, 22.873], [1.051, 1.864, 22.873], [4.568, 8.673, 19.234], [6.437, 2.073, 18.815], [9.801, 3.157, 22.5], [2.802, 9.878, 21.115], [9.854, 7.19, 18.726], [6.298, 3.154, 22.5], [9.674, 5.526, 17.285], [1.051, 7.112, 22.874], [9.804, 8.406, 22.502], [4.467, 10.012, 17.728], [2.801, 1.906, 20.915], [9.798, 0.362, 17.371], [4.55, 0.492, 21.4], [4.548, 5.74, 21.394], [7.816, 10.058, 17.187], [6.304, 7.152, 20.911], [6.339, 6.317, 17.232], [8.047, 1.859, 22.872], [1.116, 9.776, 17.582], [9.655, 8.209, 14.476], [2.621, 2.077, 18.795], [8.052, 7.109, 22.867], [1.05, 5.745, 21.398], [6.333, 7.534, 18.808], [1.047, 4.306, 22.927], [4.598, 6.092, 19.204], [0.871, 3.197, 18.553], [6.085, 3.979, 18.567], [4.549, 4.3, 22.921], [1.116, 4.935, 17.201], [0.044, 8.017, 16.971], [9.807, 1.908, 20.917], [2.802, 8.404, 22.5], [1.056, 8.486, 19.153], [4.58, 0.999, 19.228], [1.248, 9.556, 15.53], [7.995, 0.735, 19.266], [8.049, 4.301, 22.923], [8.027, 6.021, 19.243], [9.803, 9.878, 21.114], [8.231, 8.5, 18.509], [3.671, 3.287, 17.648], [6.3, 4.626, 21.108], [2.849, 7.342, 18.832], [6.275, 0.939, 17.175], [4.552, 7.107, 22.867], [2.8, 7.155, 20.913], [9.811, 7.158, 20.914], [2.707, 0.672, 17.406], [8.05, 5.74, 21.396], [1.064, 5.937, 19.154], [2.798, 4.628, 21.112], [8.05, 0.49, 21.4], [4.553, 9.549, 22.925], [8.049, 9.55, 22.926], [1.053, 9.554, 22.93], [4.765, 4.962, 17.305], [1.531, 3.319, 16.086], [7.87, 9.909, 15.217], [3.158, 3.073, 15.434], [6.493, 4.095, 16.042], [2.962, 8.69, 17.314], [2.552, 5.724, 13.555], [8.39, 2.625, 14.253], [0.706, 7.998, 15.161], [6.26, 2.588, 14.446], [6.091, 8.926, 17.243], [1.183, 6.246, 15.375], [2.611, 3.17, 13.76]]}, "structure_after_r2SCAN": {"cell_angstrom": [10.5, 10.5, 28.0], "elements": "Si Si Si O O Si O Si O O O O O Si O Si O Si O O O Si O O Si O O O O O Si Si Si O Si Si O Si O O O O Si O Si O O O O O Si Si O O O Si Si O O O Si O O Si O O O O O O O O O O Hf O Hf Hf Hf O O Hf O O O O O O Hf Hf O Hf Hf O O Hf Hf O O Hf Hf Hf O O O Hf O Hf O Hf Hf O O O O O Hf O O Hf O O O O O O O O O O Hf O O O O O Hf O O Hf O O O Hf O O V O O Y O V Y O O O", "tags": "011111111000010101011101111100100011001111100111110000000001000010010111211122221121122112212122121221212111221211121122111121211211222121222221111111111111", "positions_angstrom": [[6.223, 4.49, 6.438], [6.028, 4.209, 9.537], [8.442, 2.57, 10.391], [2.675, 2.443, 11.432], [8.566, 9.342, 12.609], [1.244, 5.978, 10.42], [1.022, 4.97, 9.181], [8.952, 9.747, 14.103], [0.082, 7.191, 10.476], [4.187, 0.811, 5.788], [7.568, 8.087, 5.889], [6.368, 3.982, 7.966], [7.666, 4.291, 5.69], [4.731, 8.174, 12.168], [9.73, 7.758, 7.37], [1.855, 2.189, 12.784], [4.166, 2.169, 7.982], [9.382, 2.029, 13.232], [9.373, 4.705, 7.625], [8.659, 1.817, 11.795], [1.971, 0.624, 13.223], [2.196, 9.609, 12.672], [4.89, 8.663, 6.243], [1.764, 8.306, 13.631], [7.322, 8.971, 11.68], [5.962, 5.771, 9.802], [7.517, 7.659, 10.748], [6.987, 10.206, 10.688], [3.679, 10.112, 8.081], [10.27, 10.38, 7.098], [7.451, 0.105, 9.184], [9.988, 9.17, 8.112], [6.169, 7.696, 6.698], [6.127, 0.39, 8.263], [6.217, 7.325, 9.814], [4.305, 2.428, 11.182], [9.416, 6.224, 5.341], [9.2, 7.764, 5.836], [9.754, 3.4, 10.003], [1.514, 5.336, 11.853], [3.764, 9.44, 12.445], [0.331, 2.694, 12.903], [1.252, 8.306, 10.129], [8.571, 9.499, 8.789], [10.389, 3.931, 8.637], [4.974, 8.058, 10.557], [8.23, 1.512, 9.211], [7.194, 3.576, 10.47], [2.407, 7.142, 10.062], [9.784, 0.606, 13.926], [9.216, 4.729, 5.994], [3.746, 9.859, 6.461], [6.428, 7.874, 8.322], [5.076, 3.48, 5.833], [2.205, 9.547, 5.921], [0.645, 10.102, 5.765], [0.906, 2.618, 6.095], [0.977, 9.071, 8.732], [0.717, 1.18, 5.293], [4.648, 3.632, 10.147], [3.995, 2.358, 6.362], [5.842, 6.102, 6.4], [2.51, 2.918, 5.97], [4.596, 0.791, 8.744], [4.524, 1.038, 10.329], [0.59, 2.769, 7.715], [10.373, 3.712, 5.419], [1.397, 9.439, 11.279], [10.183, 8.895, 5.07], [6.159, 8.676, 12.768], [5.15, 2.569, 12.548], [4.216, 6.843, 12.877], [9.96, 4.946, 21.22], [4.037, 4.836, 15.309], [7.88, 5.079, 17.546], [3.051, 6.247, 17.428], [1.211, 0.811, 21.513], [6.46, 8.719, 22.61], [2.956, 3.472, 22.613], [6.46, 10.193, 21.221], [8.491, 3.279, 18.233], [9.981, 2.112, 18.896], [6.459, 2.22, 21.028], [1.191, 0.992, 19.405], [4.411, 2.145, 15.498], [4.708, 2.176, 22.986], [1.209, 2.181, 22.986], [4.702, 8.986, 19.364], [6.608, 2.365, 18.922], [9.959, 3.474, 22.613], [2.961, 10.196, 21.227], [9.993, 7.468, 18.825], [6.456, 3.471, 22.612], [9.823, 5.793, 17.421], [1.21, 7.429, 22.986], [9.962, 8.723, 22.614], [4.623, 10.315, 17.85], [2.96, 2.223, 21.027], [9.937, 0.662, 17.467], [4.709, 0.809, 21.512], [4.707, 6.057, 21.506], [7.968, 10.308, 17.299], [6.462, 7.469, 21.024], [6.466, 6.609, 17.348], [8.205, 2.176, 22.984], [1.258, 10.063, 17.661], [9.768, 8.381, 14.543], [2.767, 2.375, 18.892], [8.21, 7.426, 22.979], [1.209, 6.062, 21.51], [6.464, 7.813, 18.924], [1.205, 4.623, 23.039], [4.744, 6.387, 19.314], [1.009, 3.487, 18.655], [6.198, 4.257, 18.622], [4.708, 4.617, 23.034], [1.277, 5.216, 17.322], [0.137, 8.31, 17.07], [9.965, 2.225, 21.029], [2.96, 8.721, 22.612], [1.194, 8.783, 19.237], [4.724, 1.317, 19.34], [1.382, 9.795, 15.612], [8.168, 1.038, 19.398], [8.208, 4.618, 23.035], [8.162, 6.306, 19.353], [9.962, 10.196, 21.226], [8.379, 8.788, 18.654], [3.734, 3.636, 17.74], [6.458, 4.943, 21.22], [3.001, 7.643, 18.933], [6.439, 1.192, 17.326], [4.711, 7.424, 22.979], [2.958, 7.472, 21.026], [9.97, 7.475, 21.027], [2.847, 0.984, 17.502], [8.208, 6.058, 21.508], [1.233, 6.236, 19.272], [2.956, 4.945, 21.224], [8.209, 0.807, 21.513], [4.712, 9.866, 23.037], [8.208, 9.868, 23.038], [1.212, 9.871, 23.043], [4.896, 5.244, 17.327], [1.627, 3.622, 16.166], [7.972, 9.979, 15.364], [3.226, 3.326, 15.46], [6.596, 4.429, 16.102], [3.11, 9.003, 17.434], [2.497, 5.938, 13.577], [8.332, 2.799, 14.167], [0.807, 8.239, 15.259], [6.24, 3.066, 14.335], [6.233, 9.199, 17.395], [1.277, 6.51, 15.494], [2.613, 3.243, 13.828]]}, "run_times": ["melt and quench of 2 cells with the learned potential PET-MAD, 64 runs (156 atoms): 1,928 to 7,287 s each on 4 vCPUs (AMD EPYC, Intel Xeon).", "r²SCAN relaxation, 128 runs (156 atoms): 80 to 894 s each on 16 vCPUs (AMD EPYC, Intel Xeon).", "HSE06 single point, 4 runs (156 atoms): 507 to 569 s each on 16 vCPUs (AMD EPYC)."]}